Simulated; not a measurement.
{"formula": "LaBiO3", "space_group": "Pnma", "property": "band gap", "method": {"name": "HSE06, without phonons or spin–orbit coupling, but for the values that name the coupling", "program": "dft", "known_error": "In our tests on 56 compounds of Tl, Pb or Bi, HSE06 without spin–orbit coupling missed the measured gap by 0.5 eV on average, and was usually too wide."}, "notes": ["The change that spin–orbit coupling makes to the gap is from HSE06 made self-consistent with it.", "In our tests on 16 gaps under 4 eV, HSE06 with the coupling was 0.2 eV narrower than measured on average, and it can be 1 eV narrower in an ionic crystal."], "values": {"band_gap_eV": 3.86, "gap_type": "direct", "valence_top_at": "Γ", "conduction_bottom_at": "Γ", "least_direct_gap_eV": 3.86, "band_gap_with_spin_orbit_eV": 3.55, "gap_type_with_spin_orbit": "indirect, but nearly direct", "least_direct_gap_with_spin_orbit_eV": 3.58}, "structure": {"cell": {"a": 6.55, "b": 8.756, "c": 6}, "sites": [["La", "4a", 0, 0, 0], ["Bi", "4c", 0.0225, 0.25, 0.4868], ["O", "4c", 0.4345, 0.25, 0.6736], ["O", "8d", 0.1728, 0.5764, 0.6508]], "relaxed_in": "r²SCAN", "starting_structure": "a calculated one from the Alexandria database"}, "ground_state": {"method": "r²SCAN", "program": "dft", "energy_above_hull_meV_per_atom": 79, "band_gap_eV": 3.26, "band_gap_with_spin_orbit_eV": 2.9, "magnetic_order": "none"}, "run_times": {"this_property": ["HSE06 single point with band energies, 2 runs (20 atoms): 21 s (18 k-points, bands at 1 k-point) and 47 s (3×3×3 k-mesh, bands at 7 k-points) on 16 vCPUs (AMD EPYC).", "HSE06+SOC single point with band energies (20 atoms, 18 k-points, bands at 1 k-point): 2.1 min on 32 vCPUs (AMD EPYC).", "Together these used 84 vCPU-minutes."]}}